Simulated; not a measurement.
{"formula": "Ba2MgF6", "space_group": "I4/mmm", "property": "band gap under pressure", "method": {"name": "r²SCAN, from cells of slightly less and more volume with the shape and atoms relaxed, at 0 K", "program": "dft", "known_error": "In our tests of r²SCAN on nine mostly stiff crystals without moments, the gap's dE/d ln V was on average 1.0 eV from the measured one and its dE/dP 7 meV per GPa, though a soft crystal's error per GPa can be many times that."}, "notes": ["The remaining notes are on the crystal's structure and ground state.", "The gap of a halide in r²SCAN is typically 25 to 35% too narrow, by our tests."], "caution": "Some of these results are doubtful; see the notes after them.", "structure": {"cell": {"a": 4.034, "c": 16.385}, "sites": [["Ba", "4e", 0, 0, 0.3495], ["Mg", "2a", 0, 0, 0], ["F", "4c", 0, 0.5, 0], ["F", "4d", 0, 0.5, 0.25], ["F", "4e", 0, 0, 0.1174]], "relaxed_in": "r²SCAN", "starting_structure": "a calculated one, made by putting other elements into a structure from the Materials Project or the Crystallography Open Database and relaxing it with the learned potential PET-OMat"}, "values": {"gap_slope_with_pressure_meV_per_GPa": 1.2, "gap_slope_with_log_volume_eV": -0.08, "least_direct_gap_slope_with_log_volume_eV": -0.05, "hydrostatic_bulk_modulus_GPa": 67.0}, "ground_state": {"method": "r²SCAN", "program": "dft", "energy_above_hull_meV_per_atom": 7, "band_gap_eV": 7.63, "magnetic_order": "none"}, "notes_on_the_results": {"notes": ["With 2% less and more volume (steps of 0.02 in ln V), and the shape and atoms relaxed, the pressure changes by +1.40 and −1.28 GPa, which is a bulk modulus of 67.0 GPa. Each 1% of volume changes a by 0.27% and c by 0.46%.", "The r²SCAN gap changes by +2 meV when squeezed and by −2 meV when stretched, so dE/d ln V is −0.08 eV and dE/dP is 1.2 meV per GPa.", "The least direct gap changes by +1 meV when squeezed and by −1 meV when stretched, so its dE/d ln V is −0.05 eV and its dE/dP is 0.8 meV per GPa.", "A slope of under 1 eV in the volume is within the method's error, so even its sign is unsure."]}, "run_times": {"this_property": ["r²SCAN relaxation in a fixed cell, 7 runs (9 atoms, 400 k-points): from 7 s to 10 s (both of those: 1 step) on 16 vCPUs (AMD EPYC), summing to 57 s.", "r²SCAN single point with band energies, 3 runs (9 atoms, 64 k-points, bands at 40 k-points): 9 to 11 s each on 4 vCPUs (AMD EPYC), summing to 31 s.", "Together these used 17 vCPU-minutes."]}}